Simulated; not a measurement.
{"formula": "AgIrO4", "space_group": "P-1", "property": "magnetic moments under pressure", "method": {"name": "r²SCAN, from cells of slightly less and more volume with the shape and atoms relaxed, at 0 K", "program": "dft", "known_error": "In our tests of r²SCAN on three strongly magnetic metals, the net moment's fall with pressure was within 12% of the measured one in two of them, but three times too small in YFe₂, and in 29 crystals whose d ln m/d ln V was 1 or more, another meta-GGA found no magnetic order in half, and typically differed by a factor of two in the rest."}, "notes": ["The values leave out spin–orbit coupling.", "The remaining notes are on the crystal's structure and ground state.", "Without a U, r²SCAN can turn an insulating oxide or halide with moments into a metal.", "The magnetic orders were compared without spin–orbit coupling, which is strong on Ir, and can change which is lowest.", "r²SCAN can give a metal moments that are too large, or that the real one lacks, and can choose the wrong order."], "values": {"log_moment_slope_with_log_volume": 1.21, "hydrostatic_bulk_modulus_GPa": 77.5}, "structure": {"cell": {"a": 4.844, "b": 5.123, "c": 5.963, "alpha": 89.59, "beta": 85.13, "gamma": 84.98}, "sites": [["Ag", "2i", 0.0193, 0.2375, 0.1753], ["Ir", "2i", 0.4897, 0.2516, 0.6495], ["O", "2i", 0.2288, 0.4046, 0.8651], ["O", "2i", 0.2805, 0.955, 0.5979], ["O", "2i", 0.2864, 0.8916, 0.1432], ["O", "2i", 0.2991, 0.452, 0.4099]], "relaxed_in": "r²SCAN", "starting_structure": "a calculated one from the Open Quantum Materials Database"}, "ground_state": {"method": "r²SCAN", "program": "dft", "energy_above_hull_meV_per_atom": 58, "magnetic_order": "antiferromagnetic"}, "notes_on_the_results": {"notes": ["With 2% less and more volume (steps of 0.02 in ln V), and the shape and atoms relaxed, in the same magnetic order, the pressure changes by +1.68 and −1.41 GPa, which is a bulk modulus of 77.5 GPa. Each 1% of volume changes a by 0.51%, b by 0.01% and c by 0.57%, and the angles too.", "The integral of the spin density's size, which is 0.27 μB per atom, changes by −2.72% when squeezed and by +2.13% when stretched, so d ln m/d ln V is 1.21."]}, "run_times": {"this_property": ["r²SCAN relaxation in a fixed cell, 11 runs (12 atoms, 600 k-points, spin-polarised): from 69 s (4 steps) to 4.9 min (7 steps) on 16 vCPUs, summing to 28 min."]}}